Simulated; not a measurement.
{"formula": "C8H9CuF8N4Sb", "space_group": "P4/nmm", "property": "refractive index and optical absorption", "method": {"name": "r²SCAN+rVV10 by independent particles, moved to HSE06's gap, without excitons, local fields, phonons or spin–orbit coupling", "program": "dft", "known_error": "We have no test on magnets, and in our tests on 54 other crystals with direct gaps over 1.2 eV, it missed the refractive index measured below the gap by 3% on average."}, "notes": ["The onsets share the error of HSE06's gap. In our tests on 44 magnetic insulators of 3d metals, HSE06 missed the measured gap, mostly an edge of absorption, by 0.7 eV on average, and was usually too wide.", "The remaining notes are on the crystal's structure and ground state.", "Without a U, the gap in r²SCAN+rVV10 of a compound with moments on an open d shell can be several times too narrow.", "r²SCAN+rVV10 can choose the wrong magnetic order, or give one to a crystal that really has none."], "caution": "Some of these results are doubtful; see the notes after them.", "values": {"refractive_index_at_long_wavelengths": 1.63, "electronic_permittivity": 2.67, "refractive_index_at_589_nm": 1.66, "refractive_index_at_589_nm_by_polarisation": {"across c": 1.64, "along c": 1.71}, "birefringence_at_long_wavelengths": 0.072, "birefringence_at_589_nm": 0.072, "abbe_number": 33, "onset_of_direct_absorption_at_1_per_μm_eV": 3.86, "onset_above_band_gap_eV": 0.19, "onset_of_direct_absorption_at_10_per_μm_eV": 3.95, "direct_absorption_at_589_nm_per_μm": 0, "efficiency_of_an_ideal_solar_cell_0.5_μm_thick_by_direct_absorption_percent": 0.2}, "structure": {"origin_choice": 2, "cell": {"a": 9.603, "c": 6.79}, "sites": [["Cu", "2a", 0.75, 0.25, 0], ["Sb", "2c", 0.25, 0.25, 0.4369], ["C", "16k", 0.0326, 0.5694, 0.1649], ["N", "8g", 0.1013, 0.8987, 0], ["H", "2b", 0.75, 0.25, 0.5], ["H", "16k", 0.0607, 0.6248, 0.2976], ["F", "2c", 0.25, 0.25, 0.1586], ["F", "2c", 0.25, 0.25, 0.7157], ["F", "4f", 0.75, 0.25, 0.3333], ["F", "8i", 0.25, 0.0523, 0.4391]], "relaxed_in": "r²SCAN+rVV10", "starting_structure": "a measured one from the Crystallography Open Database"}, "ground_state": {"method": "r²SCAN+rVV10", "program": "dft", "energy_above_hull_meV_per_atom": 200, "magnetic_order": "antiferromagnetic"}, "notes_on_the_results": {"notes": ["Every transition is moved up by 2.13 eV, which makes the least direct gap 3.78 eV, as in HSE06. The band gap in HSE06 is 3.67 eV, and without phonons nothing is absorbed between the two.", "The transition across r²SCAN+rVV10's least direct gap, at A, is forbidden or nearly so: its Kane energy 2|p|²/m is under 0.01 eV. The first transition at that point whose mean Kane energy is 1 eV or more lies 2.22 eV higher.", "Some polarisation reaches 1 per μm at 3.84 eV, but from 5.07 to 5.66 eV none does, and only at 5.96 eV do they all. By axis, it is first reached at 3.84 eV across c and 5.96 eV along c. In between, the strongest absorption falls back to 0.06 per μm, at 5.19 eV.", "Up to 11 eV, the mean ε₂, smoothed by 0.1 eV, has peaks of 0.57 at 4.0 eV, 4.8 at 6.4 eV, 2.2 at 7.6 eV and 2.6 at 9.9 eV.", "The shift exceeds the gap that it corrects, so the strength of the absorption near the edge is uncertain. Where that absorption is strong, the index is uncertain too, even at long wavelengths. In a magnet one shift for all transitions is crude, and those within an ion's own shell, which colour many such crystals, are missing. If p, d or f levels of Sb form a band edge, spin–orbit coupling mixes them, which can brighten a weak or forbidden transition, though not one that parity forbids, and can shrink the spread between polarisations.", "A weaker band lies below the main absorption, and the onset at 1 per μm may be either's."]}, "run_times": {"this_property": ["HSE06 single point with band energies (62 atoms, 3×3×3 k-mesh, bands at 5 k-points, spin-polarised): 1.7 min on 32 vCPUs (AMD EPYC).", "r²SCAN+rVV10 single point with independent-particle optics (62 atoms, 72 k-points, 36-point k-mesh for the optics, 302 bands, k·p interpolation between the k-points, spin-polarised): 91 s on 16 vCPUs (AMD EPYC).", "r²SCAN+rVV10 single point with independent-particle optics (62 atoms, 72 k-points, 1 k-point for the optics, 81 empty bands, spin-polarised): 2.3 min on 16 vCPUs (AMD EPYC).", "Together these used 1.9 vCPU-hours."]}}